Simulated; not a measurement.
{"formula": "Sr3CaCu", "space_group": "P2_1/m", "property": "Bader charges", "method": {"name": "r²SCAN, with Bader's analysis of the density", "program": "our DFT code", "known_error": "In our tests on over 100 crystals, our DFT code's and VASP's mean charges of an element differed by 0.01 e in the median, and by about 0.3 e at most, in perchlorates, where our DFT code's match a calculation with all the electrons."}, "notes": ["Sites are numbered by element in the order of the structure's list, and are given only where an element's atoms differ by 0.05 e or more.", "A Bader charge is not an oxidation state: in a salt it's usually smaller, and in an alloy it also counts how the atoms share the space.", "Our own script averages the atoms' charges, and gives any maximum of the density on a bond between two like atoms of a non-metal or metalloid to those atoms.", "The remaining notes are on the crystal's structure and ground state.", "r²SCAN can give a metal moments that are too large, or that the real one lacks, and can choose the wrong order."], "caution": "Some of these results are doubtful; see the notes after them.", "structure": {"cell": {"a": 10.203, "b": 4.329, "c": 11.02, "beta": 116.57}, "sites": [["Sr", "2e", 0.0246, 0.25, 0.1749], ["Sr", "2e", 0.6206, 0.25, 0.7675], ["Sr", "2e", 0.7602, 0.25, 0.458], ["Ca", "2e", 0.3259, 0.25, 0.8996], ["Cu", "2e", 0.4348, 0.25, 0.4609]], "relaxed_in": "r²SCAN", "starting_structure": "a calculated one from the Alexandria database"}, "values": {"mean_charges_e": null}, "ground_state": {"method": "r²SCAN", "program": "our DFT code", "energy_above_hull_meV_per_atom": 62, "magnetic_order": "ferromagnetic", "kind_of_order_is_decided_in_this_method": false}, "notes_on_the_results": {"notes": ["A run for this analysis departs from the ground state's: a moment differs by 0.43 μB. So one of the two isn't converged, or they are in different states. For that reason its figures, which follow, don't count as the crystal's values.", "Bader charges, in e, as each element's mean: Sr +0.71, Ca −0.75 and Cu −1.37.", "Where an element's atoms differ, their charges by site are: Sr1 +0.21, Sr2 +0.93 and Sr3 +0.99.", "The atoms' regions have mean volumes, in Å³, of: Sr 38.9, Ca 64.7 and Cu 36.4.", "The remaining notes are on the crystal's structure and ground state.", "The magnetic order is undecided, since no order with opposed spins was tried."]}, "run_times": {"this_property": ["Our DFT code, r²SCAN single point with Bader charges, 2 runs (10 atoms, 240 k-points, spin-polarised): 6.2 to 18 min each on 16 vCPUs (AMD EPYC)."]}}